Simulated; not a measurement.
{"formula": "Zr4Ru7As6", "space_group": "Im-3m", "property": "Bader charges", "method": {"name": "r²SCAN, with Bader's analysis of the density", "program": "our DFT code", "known_error": "In our tests on over 100 crystals, our DFT code's and VASP's mean charges of an element differed by 0.01 e in the median, and by about 0.3 e at most, in perchlorates, where our DFT code's match a calculation with all the electrons."}, "notes": ["Sites are numbered by element in the order of the structure's list, and are given only where an element's atoms differ by 0.05 e or more.", "A Bader charge is not an oxidation state: in a salt it's usually smaller, and in an alloy it also counts how the atoms share the space.", "Our own script averages the atoms' charges, and gives any maximum of the density on a bond between two like atoms of a non-metal or metalloid to those atoms.", "Electrons between the atoms, as in an electride, count as an atom's unless the density has a maximum there."], "values": {"mean_charges_e": {"Zr": 1.75, "Ru": -0.46, "As": -0.63}, "charges_of_unlike_sites_e": {"Ru1": -0.16, "Ru2": -0.51}, "mean_basin_volumes_Å3": {"Zr": 13.0, "Ru": 16.3, "As": 17.2}}, "structure": {"cell": {"a": 8.135}, "sites": [["Zr", "8c", 0.25, 0.25, 0.25], ["Ru", "2a", 0, 0, 0], ["Ru", "12d", 0.25, 0, 0.5], ["As", "12e", 0.3147, 0, 0]], "relaxed_in": "r²SCAN", "starting_structure": "a calculated one from the Alexandria database"}, "ground_state": {"method": "r²SCAN", "program": "our DFT code", "energy_above_hull_meV_per_atom": 0, "magnetic_order": "none"}, "run_times": {"this_property": ["Our DFT code, r²SCAN single point with Bader charges (17 atoms, 7×7×7 k-mesh): 47 s on 4 vCPUs (Intel Xeon)."]}}